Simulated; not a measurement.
{"formula": "Ba2AlSn2F11", "space_group": "P3_2", "property": "Mössbauer parameters", "of": {"nucleus": "119Sn"}, "method": {"name": "r²SCAN", "program": "dft", "known_error": "In our tests its isomer shifts missed 27 measured ones by 0.12 mm/s on average, and its splittings were typically a quarter off, and too large for tin(II)."}, "notes": ["The parameters are for atoms at rest. Velocities are for the γ ray of 23.87 keV. The splitting has the sign of eQVzz, for the excited level's tabulated quadrupole moment Q of −132 mb (Stone, IAEA, INDC(NDS)-0833, 2021). A site's number counts its element's sites in the structure's order.", "The isomer shift is against CaSnO₃ or SnO₂, from the density at the nucleus by a straight line that is fitted to the measured shifts of 27 sites. How well it ranks similar crystals hasn't been tested.", "Spin–orbit coupling is left out, which can move the gradients at and beside Sn. In our tests it moved some heavy elements' by next to nothing, and Bi's in Bi₂Se₃ by over half.", "The remaining notes are on the crystal's structure and ground state.", "The gap of a halide in r²SCAN is typically 25 to 35% too narrow, by our tests."], "caution": "The crystal's structure or ground state is in some doubt; see the notes after the results.", "values": {"sites": {"Sn1": {"isomer_shift_mm_per_s": 3.64, "quadrupole_splitting_mm_per_s": 1.9, "Vzz_1e21_V_per_m2": -22.9, "asymmetry": 0.08, "Vzz_axis": "at right angles to c"}, "Sn2": {"isomer_shift_mm_per_s": 3.15, "quadrupole_splitting_mm_per_s": 2.3, "Vzz_1e21_V_per_m2": -27.5, "asymmetry": 0.21, "Vzz_axis": "at 38° to its shortest bond (to F)"}}, "mean_isomer_shift_mm_per_s": 3.4}, "structure": {"cell": {"a": 7.75, "c": 14.889}, "sites": [["Ba", "3a", 0.038, 0.1822, 0], ["Ba", "3a", 0.4735, 0.1171, 0.807], ["Al", "3a", 0.1395, 0.4988, 0.2568], ["Sn", "3a", 0.1046, 0.4025, 0.7457], ["Sn", "3a", 0.3268, 0.2646, 0.5511], ["F", "3a", 0.0674, 0.3497, 0.1573], ["F", "3a", 0.1615, 0.3117, 0.3193], ["F", "3a", 0.2321, 0.604, 0.5624], ["F", "3a", 0.1518, 0.6222, 0.3607], ["F", "3a", 0.0856, 0.6797, 0.2037], ["F", "3a", 0.3227, 0.0887, 0.9689], ["F", "3a", 0.2525, 0.1056, 0.1482], ["F", "3a", 0.2137, 0.2023, 0.712], ["F", "3a", 0.4891, 0.0373, 0.278], ["F", "3a", 0.5416, 0.3311, 0.4483], ["F", "3a", 0.4866, 0.1425, 0.6157]], "relaxed_in": "r²SCAN", "starting_structure": "a calculated one from the Materials Project"}, "ground_state": {"method": "r²SCAN", "program": "dft", "energy_above_hull_meV_per_atom": 48, "magnetic_order": "none"}, "notes_on_the_results": {"notes": ["By Löwdin's projections, Sn1's valence shell holds 1.71 s and 1.09 p electrons, of which the p orbital along the axis of Vzz holds 0.50 electrons, and the two across it 0.30 each on average; Sn2's valence shell holds 1.59 s and 1.22 p electrons, of which the p orbital along the axis of Vzz holds 0.57 electrons, and the two across it 0.32 each on average. These counts move charge from anions to cations, so they compare only between sites with like neighbours, and to about 0.03 electron. In our tests such counts followed large changes of a gradient, but not always those of about 10%. In a few test crystals an s electron was worth about +3.6 mm/s of shift, and a p electron −0.4.", "The remaining notes are on the crystal's structure and ground state.", "The crystal's relaxation moved far from the starting structure."]}, "run_times": {"this_property": ["r²SCAN single point with electric field gradients (48 atoms, 75 k-points): 21 s on 16 vCPUs (AMD EPYC).", "r²SCAN single point (48 atoms, 75 k-points): 83 s on 16 vCPUs (Intel Xeon).", "Together these used 28 vCPU-minutes."]}}